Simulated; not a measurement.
{"formula": "Cu2MgGeTe4", "space_group": "I-42m", "property": "piezoelectric response", "method": {"name": "r²SCAN+rVV10, from the Berry phases and stresses of strained cells, the Born charges and the vibrations at Γ, at 0 K, with the response to a field in r²SCAN", "program": "dft", "known_error": "In our tests of r²SCAN on three crystals like wurtzite, d₃₃ was 2 to 20% from the measured one, and a soft crystal's coefficients, or those whose electrons' and atoms' parts largely cancel, can be much further off."}, "notes": ["The coefficients are the independent ones of one domain, in Voigt's notation, with x along a and y in the plane of a and b. e is for a held strain, and d for a free crystal.", "The remaining notes are on the crystal's structure and ground state.", "The ground state's two gaps alone don't show whether spin–orbit coupling has inverted the bands.", "r²SCAN+rVV10 puts Cu's and Ag's filled d levels too high, so such a compound's gap is typically 0.6 to 1.1 eV too narrow, and can close.", "With spin–orbit coupling a gap in r²SCAN+rVV10 is usually too narrow, unless the bands are inverted, so it needn't be nearer the real one than the gap without."], "caution": "Some of these results are doubtful; see the notes after them.", "values": {"largest_longitudinal_e_C_per_m2": 0.03, "largest_longitudinal_d_pC_per_N": 0.5, "largest_shear_d_pC_per_N": 1.6, "size_of_hydrostatic_d_pC_per_N": 0.0, "largest_longitudinal_g_mV_m_per_N": 3.9, "largest_thickness_coupling_k2_percent": 0.0, "largest_shear_thickness_coupling_k2_percent": 0.0, "largest_clamped_film_e31f_C_per_m2": 0.05, "largest_harvesting_figure_GPa": 0.0, "e_C_per_m2": {"e14": 0.01, "e36": 0.05}, "d_pC_per_N": {"d14": 0.4, "d36": 1.6}, "elastic_constants_GPa": {"C11": 71.3, "C12": 45.0, "C13": 43.6, "C33": 68.9, "C44": 28.9, "C66": 30.6}}, "structure": {"cell": {"a": 6.142, "c": 11.887}, "sites": [["Cu", "4d", 0, 0.5, 0.25], ["Mg", "2a", 0, 0, 0], ["Ge", "2b", 0, 0, 0.5], ["Te", "8i", 0.2379, 0.2379, 0.3636]], "relaxed_in": "r²SCAN+rVV10", "starting_structure": "a calculated one from the Alexandria database"}, "ground_state": {"method": "r²SCAN+rVV10", "program": "dft", "energy_above_hull_meV_per_atom": 31, "magnetic_order": "none"}, "notes_on_the_results": {"notes": ["The longitudinal e is largest in size along (x, y, z) = (0.58, 0.58, 0.58), at +0.03 C/m². Of that, +0.55 comes from the electrons with the atoms held, and −0.52 from the atoms' shifts.", "A plate's most nearly longitudinal thickness vibration has a coupling k² of under 0.1%, however the plate is cut. A shear thickness vibration's k² is under 0.1% in any cut.", "In a film that its substrate holds in the plane, the transverse coefficient e₃₁,f, which is the charge on its faces for a stretch in the plane, is up to 0.05 C/m² in size, with the film's normal along c. The harvesting figure e₃₁,f²/ε is under 0.1 GPa.", "In size, the largest longitudinal d is 0.5 pC/N, along (x, y, z) = (0.58, 0.58, 0.58). The largest voltage coefficient g of a plate with electrodes on its faces, which is d over the free crystal's permittivity, both along its normal, is 3.9 mV m/N, along (x, y, z) = (0.58, 0.58, 0.56). The largest shear coefficient of any cut is 1.6 pC/N in size, with the field along c, and the shear in the plane normal to the field. The crystal isn't polar, so an equal pressure on all sides gives no polarisation.", "No total e here reaches 0.1 C/m², and two programs' values can differ by 0.02 C/m², so e and the figures that follow from it are rough.", "Spin–orbit coupling may invert the bands, and these values, which leave it out, could then be far off."]}, "run_times": {"this_property": ["r²SCAN+rVV10 finite-difference Γ-point phonons with their ground state (8 atoms, 200 k-points): 2.4 min on 16 vCPUs (AMD EPYC).", "r²SCAN DFPT permittivity and Born charges with their ground state (8 atoms, 200 k-points, further k-points of its own for the field's response): 4.5 min on 4 vCPUs (Intel Xeon).", "r²SCAN+rVV10 single point with Berry-phase polarisation (8 atoms, 8×8×8 k-mesh): 2.5 min on 4 vCPUs (AMD EPYC).", "r²SCAN+rVV10 single point with Berry-phase polarisation, 4 runs (8 atoms, 8×8×8 k-mesh): 65 to 92 s each on 16 vCPUs (AMD EPYC), summing to 5.3 min.", "Together these used 2.5 vCPU-hours."]}}